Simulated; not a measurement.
{"film": "amorphous InGaZnO₄ (cooled at 3 K/ps)", "defect": "one F in place of an O", "series": "F atoms in place of O in amorphous InGaZnO₄ (cooled at 3 K/ps), from site to site", "method": "Plane-wave PAW DFT in our DFT code, at the one k-point (¼, ¼, ¼) and at the film's own fixed lattice. r²SCAN found the structures, with the middle of a smooth cutoff at 330 eV in the searches and then at 540 eV. HSE06, DD-PBE0 and HISS are single points at those structures, at 510 eV. DD-PBE0 has 1/ε∞ = 0.275 of exact exchange, by the film's calculated ε∞, and HISS is a double range-separated hybrid. An even number of electrons was relaxed without spin, and then tested for a lower magnetic state in r²SCAN, but not in the hybrids. \"HSE06, relaxed\" is no single point, but has each structure converged again in HSE06. At each charge DFT relaxed starting structures about the site. Where a first round of those gave a form of the wanted sort, with an even number of electrons, a learned potential proposed more. The lowest form of that sort was taken, which needn't be the lowest in the cell. Where hops were searched, it then settled, step by step, into any lower minimum that it reaches with its charge kept, either over less than 0.2 eV or, if that minimum is no hop away, by a way no higher than its lowest hop. The film wasn't annealed about it. At +1 it's the ion F⁻ at the chosen O's site, or within 2.5 Å of it. At −1, r²SCAN searched for a form that traps two further electrons on metals, of which one lies within 4.2 Å of that site or of the ion. Where there is none, or the level (+1/−1) lies over the conduction edge, it's a shallow donor as far as this search shows, and any such trap is at most metastable. Its starts had the ion at or beside its site, so that form and level are for an ion that has had no time to diffuse away. Parting into a neutral vacancy and a distant ion is often lower, and is estimated apart, where both were calculated. That adds the vacancy's formation energy to that of the added ion that is its cell's lowest in r²SCAN, with no interaction or barrier. Charge 0 wasn't searched, since all three traps of one electron that we tested gave it to the band in a larger cell. A formation energy has the Fermi level at the same method's conduction edge, counts F from ½F₂ and O from ½O₂ at rest, and has Kumagai and Oba's correction for a charge's images. A level (q/q′) is the Fermi level at which those charges' lowest forms tie. Unless they say otherwise, levels are counted from the same method's conduction edge in the perfect cell, with its atoms at rest, so a positive one is in the band. The valence edge is that cell's highest filled level, and a level under it means that the holes would rather be in the band. Two charges' forms may lie at different places, and what is calculated from both then includes the energy of that move. The edges are from a 2×2×2 mesh through Γ. Electrons that spread over more than a quarter of the atoms are the band's, and give no value. Atoms' charges and spins, lengths and harmonic wavenumbers are r²SCAN's, the last with all but the defect's own atoms held. A free energy adds the ideal gases, those atoms' modes and an O₂'s spin states, less the chosen O's three modes for each O of the film that those atoms include or replace, and no other change in the film's vibrations or edges. To see whether the glass itself had relaxed, each of r²SCAN's forms was undone and relaxed, which can miss a gain. A form one hop away wasn't, and may include one. It's the end of a hop that was recorded, and others may end lower. In, Ga and Zn count as bonded to O, F or N within 2.65, 2.35 and 2.5 Å, and to Cl within 0.35 more. Two anions are bonded within 2.1 Å, or 2.3 with Cl. A metal's count of O leaves out an added O₂. Its bond to O is broken or made if it passes that length by 0.15 Å on both sides. Coordinates are in Å from the middle of the defect's anions, or from the O that has most of a lone hole, as are a form's distances to the chosen site and to other forms. The film's change leaves out any atom that is added or taken out, with its bonds.", "film's_making": "The film is modelled by 8 cubic, periodic and stoichiometric cells of 168 atoms, with no surface and no hydrogen of their own. A learned potential cooled each from a melt, at 3 K/ps from 1,900 to 700 K, at no pressure. r²SCAN relaxed the cells to zero pressure, though a cube keeps a shear stress of about 1 GPa, and aged them: it put a vacancy (neutral, and +2) or a proton at each O, or a hydride beside each metal atom, relaxed, undid that and relaxed again, and kept any form that was over 0.04 eV lower with no O–O or metal–metal bond. A wider search can still find lower ones. A sputtered or ALD film isn't made so, and its structure may differ.", "known_errors": "At 30 sites of ten such defects in three compositions, r²SCAN's search was repeated with up to twice the starts and other random shakes. Of their 55 forms, 51 kept their energy within 0.05 eV. The other four differed by 0.3 to 0.5 eV (20 to 35% of r²SCAN's mean gap), two each way, so a search can miss a lower form. The two that fell were among the five traps beside F or Cl, so the level (+1/−1) may well be too high, there by 0.15 eV. In cells four times as large, relaxed again in r²SCAN at the lower cutoff and with no new search, 55 formation energies moved by 0.13 eV, and 39 levels by 0.12 (root mean squares; both about 9% of that gap). Those of charged added O, of two holes and of two trapped electrons moved by up to 0.5. At the same structures, 16 r²SCAN levels differed in VASP by 0.04 eV, and 47 formation energies by 0.08 (root mean squares; 3 and 6% of that gap). From each method's conduction edge, 27 two-electron levels of added O, and of N, F or Cl in an O's place, lay on average 0.60 eV higher in r²SCAN than in the RPA with G₀W₀'s edge, and 0.42 higher in HSE06 (20 and 14% of G₀W₀'s gap). DD-PBE0's and HISS's differed from the RPA's by 2 and 4% of it (root mean squares).", "lab_check": "No energy or level of this defect in an amorphous film was compared with a measurement, so those and their trends with composition are unchecked. In crystals, the enthalpies of making ZnF₂ and GaF₃ from their metals' oxides and F₂, with O₂ given off, were compared with measured ones, at 298 K and with r²SCAN's harmonic modes. HSE06's were 2.5% off (0.05 eV for each F; a root mean square), within our bar of 0.2 eV, r²SCAN's and DD-PBE0's 3%, and HISS's 6%. In crystalline In₂O₃ and ZnO, r²SCAN's search found no form that traps further electrons. That agrees with measured films of In₂O₃ and (Mg,Zn)O, in which F is a shallow donor, though most of their F gives no carrier. HSE06's gap of amorphous InGaZnO₄ is 21% under measured ones, and DD-PBE0's and HISS's are 8 to 9% over.", "cell": {"atoms": "In24 Ga24 Zn24 O96", "side_Å": 12.85, "film's_density_g/cm³": 5.88}, "site": "cell 3, site 111 (InGaZn2), an O that was chosen at random, apart from its cell's others", "that_O_in_the_perfect_film": {"its_metals_(and_how_many_O_each_has)": "Ga at 1.90 Å (5 O), Zn at 1.92 Å (4 O), Zn at 2.01 Å (4 O), In at 2.30 Å (6 O)", "Bader_charge_e": -1.31, "electron's_potential_energy_over_the_mean_at_O_eV": -0.24, "atoms_within_3.5_Å_of_it_xyz": "O 0.00 0.00 0.00; Ga -0.02 1.40 -1.28; Zn 1.66 -0.65 0.73; Zn -0.49 -1.28 -1.47; In -1.41 -1.17 1.38; O -1.53 0.39 -2.19; O 1.70 -2.19 -0.55; O -1.62 -2.37 -0.40; O 1.13 2.68 -0.50; O -2.75 0.76 0.79; O -0.55 -0.11 2.96; O 3.14 0.42 -0.18; O 1.01 0.94 -2.87; O -1.43 2.66 -1.03; Ga 2.51 2.05 0.48; Zn 0.10 1.65 2.86; Ga -2.94 1.04 -1.11; O 2.21 -1.14 2.45"}, "cell's_gap_eV": {"r²SCAN": 1.47, "HSE06": 2.58, "DD-PBE0": 3.52, "HISS": 3.5, "HSE06, relaxed": 2.67}, "calculated_static_permittivity_in_the_correction": 12.8, "charges": [{"charge": "+1", "starting_structures": "26", "it_is": "a fluoride ion", "its_anions": [{"atom": "F", "its_metals_(and_how_many_O_each_has)": "Ga at 1.99 Å (4 O), Zn at 2.11 Å (4 O), Zn at 2.37 Å (3 O)", "Bader_charge_e": -0.81}], "from_the_chosen_site_Å": 1.17, "film's_change": {"furthest_move": "Zn by 1.71 Å", "move_over_0.5_Å": "4 Zn, 6 In, 24 O and 3 Ga", "bonds_broken": "8 In–O, 3 Ga–O and 6 Zn–O", "bonds_made": "8 In–O, 3 Ga–O and 8 Zn–O"}, "atoms_within_3.5_Å_xyz": "F 0.00 0.00 0.00; Ga 0.32 1.20 -1.55; Zn 1.00 -1.52 1.08; Zn -1.41 -0.02 1.91; O -1.11 2.16 -0.77; Zn -0.72 -2.06 -1.33; Ga 2.28 1.28 0.73; O 2.61 -0.52 0.53; O -1.79 -0.58 -1.97; O 1.04 -2.59 -0.57; O 1.02 1.79 1.98; O -0.61 -1.68 2.26; O 1.84 2.14 -0.87; O 0.98 -0.20 -2.90; In -0.53 2.92 1.04; O -3.21 -0.22 0.97; O -1.85 1.80 2.24; Ga -3.31 -0.31 -0.99", "its_own_atoms'_wavenumbers_cm⁻¹": [384, 225, 203], "formation_energy_eV": {"r²SCAN": -0.86, "HSE06": -0.47, "DD-PBE0": -0.07, "HISS": -0.08, "HSE06, relaxed": -0.45}, "of_which_the_images'_correction_in_r²SCAN_eV": 0.14, "to_add_for_a_free_energy_eV": {"against": "1 bar of F₂ and 0.2 bar of O₂"}}, {"charge": "−1", "starting_structures": "50, of which 28 shared their charge with a band, or had no bond to hold it and 1 trapped their charge on other atoms", "it_is": "a fluoride ion, with two electrons trapped near it", "its_anions": [{"atom": "F", "its_metals_(and_how_many_O_each_has)": "Zn at 2.08 Å (4 O), Zn at 2.12 Å (2 O), In at 2.21 Å (5 O)", "Bader_charge_e": -0.8}], "trapped_electrons": {"of_the_highest_filled_level": "Zn with 2 O has 19% (and gains 0.48 e), Ga with 3 O has 19% (and gains 0.63 e)", "closest_of_those_metals": "Zn–Ga at 2.36 Å, against 2.84 in the perfect film"}, "from_the_chosen_site_Å": 0.38, "film's_change": {"furthest_move": "O by 2.19 Å", "move_over_0.5_Å": "8 O, 1 Zn, 1 Ga and 1 In", "bonds_broken": "1 In–O, 1 Ga–O and 3 Zn–O", "bonds_made": "2 In–O, 2 Ga–O and 4 Zn–O"}, "atoms_within_3.5_Å_xyz": "F 0.00 0.00 0.00; Zn -0.28 -1.17 -1.70; Zn 2.03 -0.55 0.29; In -1.41 -1.25 1.17; O 1.55 -2.00 -0.92; O -0.54 -0.09 2.70; O -1.11 0.57 -2.47; O -2.66 0.74 0.45; O -1.59 -2.20 -0.76; Ga 0.15 2.03 -2.12; Zn 0.13 1.65 2.47; Ga 2.54 1.74 0.08; O 1.24 2.73 -0.82; Ga -2.68 1.05 -1.43; O 2.23 -1.11 2.10; O -1.37 2.81 -1.26; O 0.05 -2.78 1.99", "its_own_atoms'_wavenumbers_cm⁻¹": [317, 292, 250], "trapped_electrons'_Kohn–Sham_level_from_the_conduction_edge_eV": {"r²SCAN": -0.7, "HSE06": -1.38, "DD-PBE0": -2.24, "HISS": -1.99, "HSE06, relaxed": -1.38}, "formation_energy_eV": {"r²SCAN": 1.88, "HSE06": 1.8, "DD-PBE0": 1.43, "HISS": 1.66, "HSE06, relaxed": 1.76}, "of_which_the_images'_correction_in_r²SCAN_eV": 0.06, "to_add_for_a_free_energy_eV": {"against": "1 bar of F₂ and 0.2 bar of O₂"}}], "between_the_charges'_forms_in_r²SCAN_Å": {"+1 and −1": 1.3}, "levels_from_the_conduction_edge_eV": {"(+1/−1)": {"r²SCAN": 1.37, "HSE06": 1.13, "DD-PBE0": 0.75, "HISS": 0.87, "HSE06, relaxed": 1.1}}, "stablest_of_these_charges_at_the_conduction_edge,_before_any_hop": {"r²SCAN": "+1", "HSE06": "+1", "DD-PBE0": "+1", "HISS": "+1", "HSE06, relaxed": "+1"}, "those_methods_agree_on_it": true, "formation_energy_of_this_site's_bare_vacancy,_before_any_settling_elsewhere,_by_charge_eV": {"+2": {"r²SCAN": 3.34, "HSE06": 3.46, "DD-PBE0": 4.27, "HISS": 4.28, "HSE06, relaxed": 3.46}, "0": {"r²SCAN": 3.85, "HSE06": 3.64, "DD-PBE0": 3.69, "HISS": 3.95, "HSE06, relaxed": 3.6}}, "energy_of_filling_it_from_½F₂,_with_electrons_at_the_conduction_edge_eV": {"from charge 0 to +1": {"r²SCAN": -4.71, "HSE06": -4.11, "DD-PBE0": -3.76, "HISS": -4.04, "HSE06, relaxed": -4.05}, "from charge +2 to +1": {"r²SCAN": -4.2, "HSE06": -3.93, "DD-PBE0": -4.34, "HISS": -4.36, "HSE06, relaxed": -3.91}}, "if_it_parts_into_that_vacancy_and_a_distant_ion": {"added_ions_compared_in_this_cell": 2, "formation_energy_of_the_lowest_at_−1_eV": {"r²SCAN": -3.03, "HSE06": -2.98, "DD-PBE0": -3.42, "HISS": -3.59, "HSE06, relaxed": -3.0}, "its_sum_with_the_neutral_vacancy's_eV": {"r²SCAN": 0.82, "HSE06": 0.66, "DD-PBE0": 0.27, "HISS": 0.37, "HSE06, relaxed": 0.6}, "that_sum_over_the_searched_form_at_−1_eV": {"r²SCAN": -1.05, "HSE06": -1.14, "DD-PBE0": -1.16, "HISS": -1.29, "HSE06, relaxed": -1.15}, "level_(+1/−1)_with_that_sum,_from_the_conduction_edge_eV": {"r²SCAN": 0.84, "HSE06": 0.57, "DD-PBE0": 0.17, "HISS": 0.22, "HSE06, relaxed": 0.52}}, "notes": ["At charge +1, this is the form into which it settled while its hops were searched, 0.21 eV under the first search's lowest in r²SCAN. ", "At charge +1, the film doesn't go back once the defect is undone, but in r²SCAN stays 0.14 eV over where it began.", "At charge −1, r²SCAN's search also reached a form that is 0.55 eV lower, but isn't counted, as it traps its charge on other atoms.", "In r²SCAN, HSE06, DD-PBE0, HISS and relaxed HSE06 it's a shallow donor here, unless the ion can leave its site behind, and this form at −1 is at most metastable."], "note_on_the_runs": "A run of rough relaxations has up to four, with the time of all and the steps of the longest.", "run_times": ["rough r²SCAN relaxations of a search, in our DFT code, 38 runs (168 atoms): 78 to 1,752 s each on 4 vCPUs (AMD EPYC, Intel Xeon).", "relaxations with a learned potential, and not DFT (168 atoms): 8 s on one shared H100.", "r²SCAN relaxation and single point, in our DFT code, 5 runs (168 atoms): 142 to 413 s each on 8 vCPUs (AMD EPYC, Intel Xeon).", "single points in HSE06, DD-PBE0, HISS, with the search for lower states, in our DFT code, 3 runs (168 atoms): 42 to 51 s each on one H100.", "HSE06 relaxation and single point, in our DFT code, 3 runs (168 atoms): 24 to 37 s each on one H100.", "r²SCAN force constants by finite differences, in our DFT code, 4 runs (168 atoms): 185 to 497 s each on 8 vCPUs (AMD EPYC, Intel Xeon).", "the molecule F₂ in each method, with its modes, in our DFT code (2 atoms): 213 s on 8 vCPUs (Intel Xeon).", "the molecule O₂ in each method, in our DFT code (2 atoms): 256 s on 8 vCPUs (AMD EPYC).", "rough r²SCAN relaxations of a search, in our DFT code (168 atoms): 49 s on 8 vCPUs (AMD EPYC).", "single points in HSE06, DD-PBE0, HISS, with the search for lower states, in our DFT code (168 atoms): 37 s on one H200.", "HSE06 relaxation and single point, in our DFT code (168 atoms): 23 s on one H200.", "single points in r²SCAN, HSE06, DD-PBE0, HISS, with the search for lower states, in our DFT code (168 atoms): 117 s on one H200.", "single points in HSE06, with the search for lower states, in our DFT code (168 atoms): 40 s on one H200."]}